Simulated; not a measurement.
{"formula": "Pd3P2S8", "space_group": "P-3m1", "property": "relaxed structure and ground state", "method": {"name": "RPBE", "program": "dft", "in_general": "The crystal is relaxed with density functional theory in a plane-wave PAW code, using RPBE, a GGA functional, with spin. DFT starts from a learned potential's guess (PET-MAD or PET-OMat) where that lies near the starting structure, and from the starting structure too where the guess goes far. A few collinear magnetic orders are tried wherever a moment survives, and the relaxation keeps the starting symmetry unless such an order lowers it. All this is at 0 K, for perfectly ordered crystals, without zero-point energy, spin–orbit coupling, a Hubbard U or long-range dispersion forces."}, "caution": "Some of these results are doubtful; see the notes after them.", "values": {"volume_Å3_per_atom": 39.8, "density_g_per_cm3": 2.05, "formation_energy_eV_per_atom": -0.338, "band_gap_eV": 1.78, "least_direct_gap_eV": 1.82, "magnetic_order": "none"}, "structure": {"cell": {"a": 7.408, "c": 10.887}, "sites": [["Pd", "3e", 0.5, 0, 0], ["P", "2d", "1/3", "2/3", 0.2175], ["S", "2d", "1/3", "2/3", 0.3935], ["S", "6i", 0.1895, 0.8105, 0.1171]], "relaxed_in": "RPBE", "starting_structure": "a measured one from the Crystallography Open Database", "before_relaxation": {"space_group": "P-3m1", "cell": {"a": 6.836, "c": 7.239}, "sites": [["Pd", "3e", 0.5, 0, 0], ["P", "2d", "1/3", "2/3", 0.3], ["S", "2d", "1/3", "2/3", 0.58], ["S", "6i", 0.174, 0.826, 0.177]]}}, "measured": ["The calculation began from the structure of COD 1527147 (Bither et al., Journal of Solid State Chemistry 3, 300, 1971)."], "notes_on_the_results": {"notes": ["Relaxed Pd₃P₂S₈: space group P-3m1, 13 atoms in the primitive cell, 39.80 Å³ per atom, 2.05 g/cm³", "Neighbours: Pd has 4 S at 2.38 Å [PdS₄ square, angles 84 to 96°]. P has 4 S (1 at 1.92 and 3 at 2.15 Å). S1 has 1 P at 1.92 Å. S2 has 1 P at 2.15 Å and 2 Pd at 2.38 Å. The shortest Pd–Pd distance is 3.70 Å.", "The strongest bonds, judged by their lengths, form layers, and the shortest contact between those is S–S at 4.87 Å.", "DFT ends in this structure both from the starting structure and from a learned potential's guess.", "Formation energy: −0.338 eV per atom, from fcc Pd (space group Fm-3m, ferromagnetic in RPBE, unlike the real metal), black P (space group Cmce; measured enthalpies start from red P or else from white P, which lies higher) and orthorhombic S₈ (space group Fddd).", "Magnetism: no moments survive from a start with parallel spins.", "Band gap (RPBE): 1.78 eV, indirect, from L to H. At their nearest, the two edges' k-points lie 0.28 Å⁻¹ apart. The least direct gap is 1.82 eV, at H."], "on_the_method": {"caveats": ["Its layers, chains or molecules are all but unbound in this functional, so its volume probably depends on where the relaxation stopped."]}}, "run_times": {"this_calculation": ["RPBE single point, 2 runs (13 atoms, 48 k-points, spin-polarised): 12 to 13 s each on 4 vCPUs (AMD EPYC).", "RPBE relaxation, 4 runs (13 atoms): from 5 s (18 k-points, 2 steps) to 29 s (48 k-points, 17 steps) on 4 vCPUs (AMD EPYC), summing to 56 s.", "RPBE relaxation (13 atoms, 100 k-points, 2 steps): 4 s on 16 vCPUs (AMD EPYC).", "RPBE single point with band energies, 2 runs (13 atoms, 18 k-points): 6 s (bands at 11 k-points) and 9 s (bands at 25 k-points) on 4 vCPUs (AMD EPYC).", "Together these used 7.5 vCPU-minutes."]}}